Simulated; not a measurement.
{"formula": "ZrCo3B2", "space_group": "P6/mmm", "property": "Bader charges", "method": {"name": "r²SCAN, with Bader's analysis of the density", "program": "our DFT code", "known_error": "In our tests on over 100 crystals, our DFT code's and VASP's mean charges of an element differed by 0.01 e in the median, and by about 0.3 e at most, in perchlorates, where our DFT code's match a calculation with all the electrons."}, "notes": ["A Bader charge is not an oxidation state: in a salt it's usually smaller, and in an alloy it also counts how the atoms share the space.", "Our own script averages the atoms' charges, and gives any maximum of the density on a bond between two like atoms of a non-metal or metalloid to those atoms.", "Electrons between the atoms, as in an electride, count as an atom's unless the density has a maximum there.", "The remaining notes are on the crystal's structure and ground state.", "A real form can lie above another if it is made at high pressure or temperature. DFT can also misrank two forms, as r²SCAN puts rutile above anatase, and hcp Co above bcc.", "r²SCAN puts the magnetic metals Cr, Fe and Co too low in energy beside many of their compounds, so one that has been made can seem unstable, most of all where that element is among its competing phases."], "caution": "The crystal's structure or ground state is in some doubt; see the notes after the results.", "values": {"mean_charges_e": {"Zr": 1.73, "Co": -0.28, "B": -0.45}, "mean_basin_volumes_Å3": {"Zr": 12.4, "Co": 10.8, "B": 8.0}}, "structure": {"cell": {"a": 4.834, "c": 3.008}, "sites": [["Zr", "1a", 0, 0, 0], ["Co", "3g", 0.5, 0, 0.5], ["B", "2c", "1/3", "2/3", 0]], "relaxed_in": "r²SCAN", "starting_structure": "a calculated one from the Materials Project"}, "ground_state": {"method": "r²SCAN", "program": "our DFT code", "energy_above_hull_meV_per_atom": 57, "magnetic_order": "none"}, "notes_on_the_results": {"notes": ["The remaining notes are on the crystal's structure and ground state.", "Another structure of this formula, one from the Materials Project in space group R-3m, lies 10 meV per atom below the crystal."]}, "run_times": {"this_property": ["Our DFT code, r²SCAN single point with Bader charges (6 atoms, 1,600 k-points): 16 s on 4 vCPUs (AMD EPYC)."]}}